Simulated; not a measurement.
{"series": "In on Al's site in Al2O3, at each charge, as a scatterer of heat", "what_changes": "the charge", "about": "These values are gathered from the members' own records, and the series may have further members that aren't given here. A pair of members is compared in the methods that have both. The methods disagree on it if two put it in opposite orders, each by more than any stated margin, and it's otherwise too close to tell if one is within that margin. Signs are counted likewise. A percentage is null where the mean size is within the margin. Agreement between methods doesn't show that they're right.", "quantities": [{"quantity": "the thermal resistivity that 1e20 defects per cm³ add at 300 K, in m K/kW", "methods_and_checks": ["Each value is from VASP's force constants in that method, our T-matrix for one defect, and phono3py's Boltzmann equation, with our own sum over the three lowest branches. HSE06 and PBEsol take part of their force constants from r²SCAN, so the three aren't independent. Scattering by free carriers is left out, and for dopants that give them the measured added resistivity is typically four times r²SCAN's. For other impurities r²SCAN's is typically off by a factor of 1.6, either way. Both missed our pass mark of 1.5. Defects nearly always lower the conductivity, so the tally of signs says little here."], "members": [{"member": "a charge of 0", "r²SCAN": 9.02, "HSE06": 9.05, "PBEsol": 9.35}, {"member": "a charge of −2", "note": "In r²SCAN the guest has moved 0.6 Å off the site of the Al that it replaces, so it isn't a plain substitution.", "r²SCAN": 14.4, "HSE06": 14.6, "PBEsol": 14.8}], "agreement": {"all methods": {"on_each_member's_sign": {"agree": 2, "disagree": 0}, "on_each_pair's_order": {"agree": 1, "disagree": 0}}, "HSE06 against r²SCAN": {"on_each_member's_sign": {"agree": 2, "disagree": 0}, "on_each_pair's_order": {"agree": 1, "disagree": 0}, "mean_difference": 0.115, "mean_absolute_difference_as_percent_of_the_mean_size": 1.0, "mean_absolute_difference_in_changes_between_members_as_percent_of_their_mean_size": 3.2}, "PBEsol against r²SCAN": {"on_each_member's_sign": {"agree": 2, "disagree": 0}, "on_each_pair's_order": {"agree": 1, "disagree": 0}, "mean_difference": 0.365, "mean_absolute_difference_as_percent_of_the_mean_size": 3.1, "mean_absolute_difference_in_changes_between_members_as_percent_of_their_mean_size": 1.3}}}, {"quantity": "the fall in the conductivity, as a mean over directions, at 300 K with 1e20 defects per cm³, in per cent", "methods_and_checks": ["Each value is from VASP's force constants in that method, our T-matrix for one defect, and phono3py's Boltzmann equation, with our own sum over the three lowest branches. HSE06 and PBEsol take part of their force constants from r²SCAN, so the three aren't independent. Scattering by free carriers is left out, and for dopants that give them the measured added resistivity is typically four times r²SCAN's. For other impurities r²SCAN's is typically off by a factor of 1.6, either way. Both missed our pass mark of 1.5. Defects nearly always lower the conductivity, so the tally of signs says little here."], "members": [{"member": "a charge of 0", "r²SCAN": 25.9, "HSE06": 24.9, "PBEsol": 25.1}, {"member": "a charge of −2", "note": "In r²SCAN the guest has moved 0.6 Å off the site of the Al that it replaces, so it isn't a plain substitution.", "r²SCAN": 35.8, "HSE06": 34.9, "PBEsol": 34.7}], "agreement": {"margin": 1.0, "all methods": {"on_each_member's_sign": {"agree": 2, "disagree": 0}, "on_each_pair's_order": {"agree": 1, "disagree": 0}}, "HSE06 against r²SCAN": {"on_each_member's_sign": {"agree": 2, "disagree": 0}, "on_each_pair's_order": {"agree": 1, "disagree": 0}, "mean_difference": -0.95, "mean_absolute_difference_as_percent_of_the_mean_size": 3.1, "mean_absolute_difference_in_changes_between_members_as_percent_of_their_mean_size": 1.0}, "PBEsol against r²SCAN": {"on_each_member's_sign": {"agree": 2, "disagree": 0}, "on_each_pair's_order": {"agree": 1, "disagree": 0}, "mean_difference": -0.95, "mean_absolute_difference_as_percent_of_the_mean_size": 3.1, "mean_absolute_difference_in_changes_between_members_as_percent_of_their_mean_size": 3.0}}}, {"quantity": "the guest's mean stiffness against being moved alone, as a change in per cent from that of the atom that it replaces", "methods_and_checks": ["Each value is from VASP's force constants in that method, our T-matrix for one defect, and phono3py's Boltzmann equation, with our own sum over the three lowest branches. HSE06 and PBEsol take part of their force constants from r²SCAN, so the three aren't independent. Scattering by free carriers is left out, and for dopants that give them the measured added resistivity is typically four times r²SCAN's. For other impurities r²SCAN's is typically off by a factor of 1.6, either way. Both missed our pass mark of 1.5."], "members": [{"member": "a charge of 0", "r²SCAN": 25.0, "HSE06": 27.0, "PBEsol": 24.0}, {"member": "a charge of −2", "note": "In r²SCAN the guest has moved 0.6 Å off the site of the Al that it replaces, so it isn't a plain substitution.", "r²SCAN": -30.0, "HSE06": -31.0, "PBEsol": -31.0}], "agreement": {"margin": 2.0, "all methods": {"on_each_member's_sign": {"agree": 2, "disagree": 0}, "on_each_pair's_order": {"agree": 1, "disagree": 0}}, "HSE06 against r²SCAN": {"on_each_member's_sign": {"agree": 2, "disagree": 0}, "on_each_pair's_order": {"agree": 1, "disagree": 0}, "mean_difference": 0.5, "mean_absolute_difference_as_percent_of_the_mean_size": 5.5, "mean_absolute_difference_in_changes_between_members_as_percent_of_their_mean_size": 5.5}, "PBEsol against r²SCAN": {"on_each_member's_sign": {"agree": 2, "disagree": 0}, "on_each_pair's_order": {"agree": 1, "disagree": 0}, "mean_difference": -1.0, "mean_absolute_difference_as_percent_of_the_mean_size": 3.6, "mean_absolute_difference_in_changes_between_members_as_percent_of_their_mean_size": 0.0}}}]}